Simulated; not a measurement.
{"conductor": "NiAl (CsCl type)", "boundary": "Σ17 (410)[001] symmetric tilt boundary", "disorientation_deg": 28.1, "series": ["The resistance of grain boundaries in NiAl (CsCl type): symmetric tilt about [001]", "The resistance of the Σ17 (410)[001] symmetric tilt boundary in cubic conductors"], "method": "Landauer transmission at zero bias between two semi-infinite perfect crystals, from plane-wave PAW DFT in our DFT code, in r²SCAN, PBEsol and LAK (the meta-GGA of Lebeda, Aschebrock and Kümmel), all on one structure. The junction's potential comes from a slab of 143 atoms, with about 15 Å or more of each crystal, k-points that span 38 Å or more, a Gaussian smearing of 0.1 eV and no search for lower electronic states. The program then solved that slab again with Fermi–Dirac occupations at 300 K, on k-points that it chose for an error of 1% in the resistance (75 inequivalent ones in r²SCAN, where the table of runs counts the first run's). Each crystal's potential comes from a bulk run of its own. The plane waves fade out smoothly around 480 eV in r²SCAN, 360 eV in PBEsol and 570 eV in LAK. The conductance per area, G, is averaged over the electrons' energies at 300 K, with the atoms at rest, and is summed over 540 inequivalent k-points in r²SCAN, which the program refined. With G₁ and G₂ the perfect crystals' ballistic conductances, the specific resistance is 1/G − (1/G₁ + 1/G₂)/2, a formula that takes the arriving electrons' directions to be randomised. 1 fΩ m² is 10⁻¹⁵ Ω m².", "structure_found_by": "The clean boundary is flat, ordered and at 0 K. 345 trials on interatomic potentials, ranked by the learned potential PET-MAD, proposed its forms, at the crystal's own composition. r²SCAN relaxed the best in a periodic bicrystal, whose boundaries are about 14 Å apart, and this is the lowest that ended soundly, or the simplest that ties with it. It was then set between two perfect crystals at r²SCAN's lattice, which were held at the offset of that bicrystal's grains, and r²SCAN relaxed the 20 Å between them again, in a slab with about 7 Å or more of each.", "tests": "On 15 ordered grain boundaries in 11 conductors, 25 Å of each crystal in the slab changed the resistance by at most 0.5%. Relaxing a region about 10 Å thicker around each of those boundaries changed its resistance by at most 2%. As a second code, SIESTA with TBtrans repeated 200 of our smaller ordered boundaries in PBEsol, on the same structures and by the same formula. Of those, 95 had a guest, and 183 were drawn at random. It gave no result on 2 more. Our DFT code's whole resistance differed from SIESTA's by a median 1.3%, and by at most 20%.", "lab_check": "We found no usable measurement of the resistance of a boundary or fault in such a compound. On elemental metals' clean boundaries this method missed its lab check, as in earlier studies, since real polycrystals resisted up to several times as much.", "results": {"r²SCAN": {"specific_resistance_fOhm_m2": 0.607, "conductance_per_fOhm_m2": 0.6195, "perfect_crystal's_ballistic_conductance_per_fOhm_m2": 0.993, "percent_of_channels_reflected": 37.6, "program's_estimate_of_the_k_sum's_error_in_the_conductance_percent": 0.7}, "PBEsol": {"specific_resistance_fOhm_m2": 0.587, "conductance_per_fOhm_m2": 0.6296, "perfect_crystal's_ballistic_conductance_per_fOhm_m2": 0.999, "percent_of_channels_reflected": 37.0, "program's_estimate_of_the_k_sum's_error_in_the_conductance_percent": 0.6}, "LAK": {"specific_resistance_fOhm_m2": 0.635, "conductance_per_fOhm_m2": 0.6076, "perfect_crystal's_ballistic_conductance_per_fOhm_m2": 0.99, "percent_of_channels_reflected": 38.6, "program's_estimate_of_the_k_sum's_error_in_the_conductance_percent": 0.7}}, "range_across_methods_as_percent_of_their_mean": 7.9, "resistivity_that_one_such_boundary_across_a_line_every_10_nm_would_add_uOhm_cm": {"r²SCAN": 6.07, "PBEsol": 5.87, "LAK": 6.35}, "copper_calculated_likewise": {"boundary": "Σ5 (210)[001] symmetric tilt boundary", "specific_resistance_fOhm_m2": {"r²SCAN": 0.142, "PBEsol": 0.14, "LAK": 0.146}, "this_boundary's_over_that": {"r²SCAN": 4.3, "PBEsol": 4.2, "LAK": 4.3}}, "the_boundary": {"about": "In r²SCAN, for the clean boundary in the periodic bicrystal. A bond joins unlike atoms within 3.1 Å. An atom is disturbed if its neighbours lie, as a root mean square, over a tenth of the shortest bond from their places in either grain.", "lattice_constants_A": [2.864, 2.864, 2.864], "energy_J_m2": 1.219, "excess_volume_A3_per_A2": 0.36, "repeat's_area_A2": 33.8, "the_boundary's_plane_is": "a mirror", "disturbed_atoms_per_nm2": 38.4, "net_bonds_missing_per_nm2": 11.8, "shortest_distances_A": {"bicrystal": {"Al–Al": 2.57, "Al–Ni": 2.39, "Ni–Ni": 2.36}, "bulk": {"Al–Al": 2.86, "Al–Ni": 2.48, "Ni–Ni": 2.86}}}, "its_electrons": {"method": "r²SCAN", "percent_reflected_at_0.15_eV_below_the_Fermi_level_at_it_and_0.15_eV_above": [36, 38, 39]}, "structure": {"repeat_in_the_plane_A": [[2.8638, 0.0, 0.0], [0.0, 11.8076, 0.0]], "lower_crystal": {"fills_the_heights_below_A": 3.478, "vectors_A": [[2.8638, 0.0, 0.0], [0.0, 11.8076, 0.0], [0.0, -2.7783, 0.6946]], "atoms_A": [["Ni", 0.0, 6.946, 5.041], ["Al", 1.432, 5.904, 6.777]]}, "atoms_between_A": [["Ni", 0.0, 0.693, 3.657], ["Al", 1.432, 5.218, 3.997], ["Ni", 0.0, 9.714, 4.349], ["Al", 1.432, 2.434, 4.683], ["Ni", 0.0, 6.95, 5.049], ["Al", 1.432, 11.447, 5.394], ["Ni", 0.0, 4.176, 5.714], ["Al", 1.432, 8.679, 6.105], ["Ni", 0.0, 1.392, 6.401], ["Al", 1.432, 5.9, 6.786], ["Ni", 0.0, 10.43, 7.163], ["Al", 1.432, 3.145, 7.442], ["Ni", 0.0, 7.611, 7.85], ["Al", 1.432, 0.37, 8.154], ["Ni", 0.0, 4.853, 8.54], ["Al", 1.432, 9.368, 8.867], ["Ni", 0.0, 2.138, 9.15], ["Al", 1.432, 6.545, 9.603], ["Ni", 0.0, 11.122, 9.888], ["Al", 1.432, 3.837, 10.297], ["Ni", 0.0, 8.297, 10.562], ["Al", 1.432, 1.142, 10.861], ["Ni", 0.0, 5.494, 11.448], ["Al", 1.432, 10.003, 11.683], ["Ni", 0.0, 2.945, 12.117], ["Al", 1.432, 7.313, 12.266], ["Ni", 0.0, -0.015, 12.38], ["Al", 1.432, 4.595, 13.555], ["Al", 1.432, 1.605, 13.555], ["Ni", 0.0, 8.999, 13.555], ["Ni", 0.0, -0.015, 14.729], ["Al", 1.432, 7.313, 14.843], ["Ni", 0.0, 2.945, 14.992], ["Al", 1.432, 10.003, 15.426], ["Ni", 0.0, 5.494, 15.661], ["Al", 1.432, 1.142, 16.248], ["Ni", 0.0, 8.297, 16.547], ["Al", 1.432, 3.837, 16.813], ["Ni", 0.0, 11.122, 17.222], ["Al", 1.432, 6.545, 17.506], ["Ni", 0.0, 2.138, 17.959], ["Al", 1.432, 9.368, 18.242], ["Ni", 0.0, 4.853, 18.569], ["Al", 1.432, 0.37, 18.955], ["Ni", 0.0, 7.611, 19.259], ["Al", 1.432, 3.145, 19.667], ["Ni", 0.0, 10.43, 19.946], ["Al", 1.432, 5.9, 20.323], ["Ni", 0.0, 1.392, 20.708], ["Al", 1.432, 8.679, 21.004], ["Ni", 0.0, 4.176, 21.395], ["Al", 1.432, 11.447, 21.715], ["Ni", 0.0, 6.95, 22.06], ["Al", 1.432, 2.434, 22.426], ["Ni", 0.0, 9.714, 22.76], ["Al", 1.432, 5.218, 23.112], ["Ni", 0.0, 0.693, 23.452]], "upper_crystal": {"fills_the_heights_above_A": 23.631, "vectors_A": [[-2.8638, 0.0, 0.0], [0.0, -11.8076, 0.0], [0.0, 2.7783, 0.6946]], "atoms_A": [["Ni", 2.864, 4.862, 18.595], ["Al", 1.432, 5.904, 20.332]]}}, "run_times": ["r²SCAN relaxation between two leads, in our DFT code (97 atoms): 12 s on one H200.", "r²SCAN transmission in our DFT code (143 atoms): 147 s on one H200.", "PBEsol transmission in our DFT code (143 atoms): 116 s on one H100.", "LAK transmission in our DFT code (143 atoms): 178 s on one H200."]}